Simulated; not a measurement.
{"formula": "Hf2ON2", "space_group": "P1", "property": "electric field gradients and quadrupole couplings", "method": {"name": "r²SCAN", "program": "dft", "known_error": "In our tests on 74 crystals, 83 quadrupole couplings of various elements lay typically 10% from the measured ones, and within 25% four times in five, though small ones can be far off."}, "notes": ["The gradients are for atoms at rest. Vzz is the tensor's principal value of largest size. A coupling is the size of eQVzz/h, for the isotope's tabulated quadrupole moment Q (Stone, IAEA, INDC(NDS)-0833, 2021). A site's number counts its element's sites in the structure's order.", "Spin–orbit coupling is left out, which can move the gradients at and beside Hf. In our tests it moved some heavy elements' by next to nothing, and Bi's in Bi₂Se₃ by over half.", "The remaining notes are on the crystal's structure and ground state.", "The gap in r²SCAN is typically 20 to 30% too narrow, by our tests."], "caution": "Some of these results are doubtful; see the notes after them.", "structure": {"cell": {"a": 8.697, "b": 8.702, "c": 8.706, "alpha": 109.49, "beta": 109.45, "gamma": 109.38}, "sites": [["Hf", "1a", 0, 0, 0], ["Hf", "1a", 0.0023, 0.4956, 0.5112], ["Hf", "1a", 0.0322, 0.2481, 0.7207], ["Hf", "1a", 0.2203, 0.46, 0.1815], ["Hf", "1a", 0.243, 0.7064, 0.974], ["Hf", "1a", 0.2642, 0.2224, 0.4714], ["Hf", "1a", 0.2854, 0.9598, 0.7561], ["Hf", "1a", 0.4551, 0.1708, 0.2115], ["Hf", "1a", 0.4977, 0.4266, 0.938], ["Hf", "1a", 0.5023, 0.9247, 0.4422], ["Hf", "1a", 0.5427, 0.7409, 0.7184], ["Hf", "1a", 0.7158, 0.4583, 0.6854], ["Hf", "1a", 0.7402, 0.192, 0.9618], ["Hf", "1a", 0.7535, 0.7219, 0.4807], ["Hf", "1a", 0.7946, 0.9717, 0.2616], ["Hf", "1a", 0.9758, 0.6775, 0.2289], ["O", "1a", 0.0224, 0.9357, 0.2371], ["O", "1a", 0.2387, 0.1627, 0.6969], ["O", "1a", 0.2841, 0.6959, 0.73], ["O", "1a", 0.5255, 0.9452, 0.1945], ["O", "1a", 0.7107, 0.6779, 0.193], ["O", "1a", 0.721, 0.4366, 0.4241], ["O", "1a", 0.7698, 0.4561, 0.9414], ["O", "1a", 0.986, 0.4379, 0.2406], ["N", "1a", 0.0151, 0.2475, 0.4546], ["N", "1a", 0.0264, 0.7547, 0.5018], ["N", "1a", 0.2094, 0.9355, 0.9593], ["N", "1a", 0.2148, 0.7234, 0.2085], ["N", "1a", 0.2606, 0.2531, 0.2426], ["N", "1a", 0.3019, 0.4855, 0.9837], ["N", "1a", 0.4771, 0.4812, 0.7123], ["N", "1a", 0.4802, 0.6604, 0.4343], ["N", "1a", 0.4943, 0.1784, 0.4803], ["N", "1a", 0.5098, 0.9805, 0.6984], ["N", "1a", 0.5283, 0.2309, 0.0206], ["N", "1a", 0.7406, 0.972, 0.0077], ["N", "1a", 0.785, 0.981, 0.5118], ["N", "1a", 0.7986, 0.7427, 0.7401], ["N", "1a", 0.9754, 0.1991, 0.9232], ["N", "1a", 0.9797, 0.4746, 0.7436]], "relaxed_in": "r²SCAN", "starting_structure": "a calculated one from the Materials Project"}, "values": {"sites": {"Hf1": {"Vzz_1e21_V_per_m2": 29.5, "asymmetry": 0.57, "isotope": "177Hf", "quadrupole_coupling_size_MHz": 2406, "highest_NQR_line_MHz": 498}, "Hf2": {"Vzz_1e21_V_per_m2": -27.1, "asymmetry": 0.57, "isotope": "177Hf", "quadrupole_coupling_size_MHz": 2208, "highest_NQR_line_MHz": 457}, "Hf3": {"Vzz_1e21_V_per_m2": 23.8, "asymmetry": 0.67, "isotope": "177Hf", "quadrupole_coupling_size_MHz": 1938, "highest_NQR_line_MHz": 396}, "Hf4": {"Vzz_1e21_V_per_m2": 26.3, "asymmetry": 0.67, "isotope": "177Hf", "quadrupole_coupling_size_MHz": 2142, "highest_NQR_line_MHz": 437}, "Hf5": {"Vzz_1e21_V_per_m2": 30.5, "asymmetry": 0.45, "isotope": "177Hf", "quadrupole_coupling_size_MHz": 2485, "highest_NQR_line_MHz": 521}, "Hf6": {"Vzz_1e21_V_per_m2": 31.7, "asymmetry": 0.25, "isotope": "177Hf", "quadrupole_coupling_size_MHz": 2580, "highest_NQR_line_MHz": 549}, "Hf7": {"Vzz_1e21_V_per_m2": 17.5, "asymmetry": 0.91, "isotope": "177Hf", "quadrupole_coupling_size_MHz": 1424, "highest_NQR_line_MHz": 278}, "Hf8": {"Vzz_1e21_V_per_m2": -26.6, "asymmetry": 0.65, "isotope": "177Hf", "quadrupole_coupling_size_MHz": 2171, "highest_NQR_line_MHz": 444}, "Hf9": {"Vzz_1e21_V_per_m2": -16.3, "asymmetry": 0.76, "isotope": "177Hf", "quadrupole_coupling_size_MHz": 1328, "highest_NQR_line_MHz": 267}, "Hf10": {"Vzz_1e21_V_per_m2": -18.0, "asymmetry": 0.28, "isotope": "177Hf", "quadrupole_coupling_size_MHz": 1464, "highest_NQR_line_MHz": 311}, "Hf11": {"Vzz_1e21_V_per_m2": -17.7, "asymmetry": 0.29, "isotope": "177Hf", "quadrupole_coupling_size_MHz": 1444, "highest_NQR_line_MHz": 307}, "Hf12": {"Vzz_1e21_V_per_m2": -21.4, "asymmetry": 0.69, "isotope": "177Hf", "quadrupole_coupling_size_MHz": 1748, "highest_NQR_line_MHz": 356}, "Hf13": {"Vzz_1e21_V_per_m2": 29.5, "asymmetry": 0.66, "isotope": "177Hf", "quadrupole_coupling_size_MHz": 2401, "highest_NQR_line_MHz": 491}, "Hf14": {"Vzz_1e21_V_per_m2": 32.5, "asymmetry": 0.32, "isotope": "177Hf", "quadrupole_coupling_size_MHz": 2651, "highest_NQR_line_MHz": 562}, "Hf15": {"Vzz_1e21_V_per_m2": -27.8, "asymmetry": 0.82, "isotope": "177Hf", "quadrupole_coupling_size_MHz": 2263, "highest_NQR_line_MHz": 450}, "Hf16": {"Vzz_1e21_V_per_m2": -19.3, "asymmetry": 0.49, "isotope": "177Hf", "quadrupole_coupling_size_MHz": 1573, "highest_NQR_line_MHz": 329}, "O1": {"Vzz_1e21_V_per_m2": 2.24, "asymmetry": 0.63, "isotope": "17O", "quadrupole_coupling_size_MHz": 1.39, "highest_NQR_line_MHz": 0.39}, "O2": {"Vzz_1e21_V_per_m2": 1.81, "asymmetry": 0.77, "isotope": "17O", "quadrupole_coupling_size_MHz": 1.12, "highest_NQR_line_MHz": 0.307}, "O3": {"Vzz_1e21_V_per_m2": -1.78, "asymmetry": 0.9, "isotope": "17O", "quadrupole_coupling_size_MHz": 1.1, "highest_NQR_line_MHz": 0.296}, "O4": {"Vzz_1e21_V_per_m2": -2.08, "asymmetry": 0.76, "isotope": "17O", "quadrupole_coupling_size_MHz": 1.29, "highest_NQR_line_MHz": 0.354}, "O5": {"Vzz_1e21_V_per_m2": 1.86, "asymmetry": 0.89, "isotope": "17O", "quadrupole_coupling_size_MHz": 1.15, "highest_NQR_line_MHz": 0.31}, "O6": {"Vzz_1e21_V_per_m2": 1.7, "asymmetry": 0.74, "isotope": "17O", "quadrupole_coupling_size_MHz": 1.05, "highest_NQR_line_MHz": 0.29}, "O7": {"Vzz_1e21_V_per_m2": -2.14, "asymmetry": 0.72, "isotope": "17O", "quadrupole_coupling_size_MHz": 1.32, "highest_NQR_line_MHz": 0.367}, "O8": {"Vzz_1e21_V_per_m2": 2.28, "asymmetry": 0.96, "isotope": "17O", "quadrupole_coupling_size_MHz": 1.41, "highest_NQR_line_MHz": 0.376}, "N1": {"Vzz_1e21_V_per_m2": 1.19, "asymmetry": 0.91, "Vzz_axis": "at 44° to its shortest bond (to Hf)", "isotope": "14N", "quadrupole_coupling_size_MHz": 0.587, "highest_NQR_line_MHz": 0.575}, "N2": {"Vzz_1e21_V_per_m2": -0.91, "asymmetry": 0.89, "Vzz_axis": "at 46° to its shortest bond (to Hf)", "isotope": "14N", "quadrupole_coupling_size_MHz": 0.449, "highest_NQR_line_MHz": 0.436}, "N3": {"Vzz_1e21_V_per_m2": -1.41, "asymmetry": 0.8, "Vzz_axis": "at 21° to its shortest bond (to Hf)", "isotope": "14N", "quadrupole_coupling_size_MHz": 0.695, "highest_NQR_line_MHz": 0.661}, "N4": {"Vzz_1e21_V_per_m2": 1.37, "asymmetry": 0.92, "Vzz_axis": "at 73° to its shortest bond (to Hf)", "isotope": "14N", "quadrupole_coupling_size_MHz": 0.676, "highest_NQR_line_MHz": 0.663}, "N5": {"Vzz_1e21_V_per_m2": -1.3, "asymmetry": 0.58, "Vzz_axis": "at 40° to its shortest bond (to Hf)", "isotope": "14N", "quadrupole_coupling_size_MHz": 0.642, "highest_NQR_line_MHz": 0.575}, "N6": {"Vzz_1e21_V_per_m2": -1.26, "asymmetry": 0.74, "Vzz_axis": "at 16° to its shortest bond (to Hf)", "isotope": "14N", "quadrupole_coupling_size_MHz": 0.625, "highest_NQR_line_MHz": 0.584}, "N7": {"Vzz_1e21_V_per_m2": 1.0, "asymmetry": 0.65, "Vzz_axis": "at 63° to its shortest bond (to Hf)", "isotope": "14N", "quadrupole_coupling_size_MHz": 0.494, "highest_NQR_line_MHz": 0.451}, "N8": {"Vzz_1e21_V_per_m2": 1.66, "asymmetry": 0.4, "Vzz_axis": "at 57° to its shortest bond (to Hf)", "isotope": "14N", "quadrupole_coupling_size_MHz": 0.822, "highest_NQR_line_MHz": 0.699}, "N9": {"Vzz_1e21_V_per_m2": 1.21, "asymmetry": 0.72, "Vzz_axis": "at 30° to its shortest bond (to Hf)", "isotope": "14N", "quadrupole_coupling_size_MHz": 0.597, "highest_NQR_line_MHz": 0.555}, "N10": {"Vzz_1e21_V_per_m2": -1.3, "asymmetry": 0.77, "Vzz_axis": "at 30° to its shortest bond (to Hf)", "isotope": "14N", "quadrupole_coupling_size_MHz": 0.64, "highest_NQR_line_MHz": 0.604}, "N11": {"Vzz_1e21_V_per_m2": -1.19, "asymmetry": 0.59, "Vzz_axis": "at 60° to its shortest bond (to Hf)", "isotope": "14N", "quadrupole_coupling_size_MHz": 0.589, "highest_NQR_line_MHz": 0.529}, "N12": {"Vzz_1e21_V_per_m2": 1.55, "asymmetry": 0.88, "Vzz_axis": "at 62° to its shortest bond (to Hf)", "isotope": "14N", "quadrupole_coupling_size_MHz": 0.768, "highest_NQR_line_MHz": 0.745}, "N13": {"Vzz_1e21_V_per_m2": 1.59, "asymmetry": 0.66, "Vzz_axis": "at 61° to its shortest bond (to Hf)", "isotope": "14N", "quadrupole_coupling_size_MHz": 0.785, "highest_NQR_line_MHz": 0.719}, "N14": {"Vzz_1e21_V_per_m2": 1.52, "asymmetry": 0.22, "Vzz_axis": "at 61° to its shortest bond (to Hf)", "isotope": "14N", "quadrupole_coupling_size_MHz": 0.751, "highest_NQR_line_MHz": 0.604}, "N15": {"Vzz_1e21_V_per_m2": 1.54, "asymmetry": 0.59, "Vzz_axis": "at 35° to its shortest bond (to Hf)", "isotope": "14N", "quadrupole_coupling_size_MHz": 0.762, "highest_NQR_line_MHz": 0.684}, "N16": {"Vzz_1e21_V_per_m2": 1.03, "asymmetry": 0.77, "Vzz_axis": "at 24° to its shortest bond (to Hf)", "isotope": "14N", "quadrupole_coupling_size_MHz": 0.509, "highest_NQR_line_MHz": 0.479}}}, "ground_state": {"method": "r²SCAN", "program": "dft", "energy_above_hull_meV_per_atom": 1, "magnetic_order": "none"}, "notes_on_the_results": {"notes": ["By Löwdin's projections, N12's p orbital along the axis of Vzz holds 1.41 electrons, and the two across it 1.45 each on average; N13's p orbital along the axis of Vzz holds 1.41 electrons, and the two across it 1.45 each on average; N8's p orbital along the axis of Vzz holds 1.41 electrons, and the two across it 1.45 each on average. These counts move charge from anions to cations, so they compare only between sites with like neighbours, and to about 0.03 electron. In our tests an imbalance of under 0.2 electron followed the gradient poorly.", "Where the asymmetry is near 1, Vzz's sign and axis say little."]}, "run_times": {"this_property": ["r²SCAN single point with electric field gradients (40 atoms, 96 k-points): 94 s on 16 vCPUs (AMD EPYC).", "r²SCAN single point (40 atoms, 96 k-points): 2.3 min on 16 vCPUs (AMD EPYC).", "Together these used 61 vCPU-minutes."]}}